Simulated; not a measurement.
{"formula": "CuSiO3·H2O", "space_group": "R-3", "property": "a calculation that gave no result", "of": "the elastic constants, and the bulk, shear and Young's moduli", "method": {"name": "small strains, starting from the crystal as relaxed in BEEF-vdW", "program": "VASP 6.6.1", "in_general": "The cell is strained slightly along each independent direction, its atoms are relaxed, and the elastic constants are read from the stresses, in the ground state's own method and magnetic order. The moduli are Hill's means for a dense polycrystal at 0 K. They say how a perfect crystal gives at first, and nothing of when it yields or breaks. Our DFT code, VASP or ABINIT gives the forces and stresses, and our own scripts fit the constants to them. Outside our DFT code they also relax the atoms, and they correct VASP's stress for its cutoff."}, "notes": ["Its times may leave out other runs that it had begun."], "structure": {"cell": {"a": 14.822, "c": 7.913}, "sites": [["Cu", "18f", 0.0062, 0.4063, 0.4376], ["H", "18f", 0.0261, 0.1482, 0.9499], ["H", "18f", 0.0604, 0.8923, 0.1939], ["Si", "18f", 0.043, 0.8254, 0.5409], ["O", "18f", 0.021, 0.7213, 0.435], ["O", "18f", 0.0441, 0.8659, 0.079], ["O", "18f", 0.0648, 0.5588, 0.381], ["O", "18f", 0.07, 0.1805, 0.4208]], "relaxed_in": "BEEF-vdW", "starting_structure": "a measured one from the Crystallography Open Database"}, "notes_on_the_results": {"notes": ["It was stopped before it finished."]}, "run_times": {"this_calculation": ["The learned potential PET-OMat, finite-difference Hessian to precondition DFT's relaxation, 13 runs (48 atoms): 23 to 45 s each on 4 vCPUs, summing to 8.0 min.", "VASP, BEEF-vdW relaxation in a fixed cell, 9 runs (48 atoms, 120 k-points, spin-polarised): from 1.8 h (4 steps) to 6.5 h (11 steps) on 32 vCPUs, summing to 41 h.", "Together these used 1310 vCPU-hours."]}}